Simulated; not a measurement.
{"formula": "PtGeSeS2", "space_group": "C2/m", "property": "Seebeck coefficient against doping and temperature", "of": {"carriers": "holes"}, "method": {"name": "Boltzmann equation at a constant relaxation time, on HSE06's bands with spin–orbit coupling, as our own script fitted them to its levels and r²SCAN's", "program": "The DFT code and BoltzTraP2 26.3.1", "known_error": "In our only tests with gaps over 1 eV in r²SCAN, on three oxides and TiCoSb, whose gaps reach 2.2 eV, it fell short of all 14 measured coefficients, typically by a third. Our checks add no k-points between the lines that a note describes, so a value can occasionally be off by several times what they show, above all where many bands cross near an edge, as in a supercell."}, "notes": ["Each mass is that of one parabolic band with as many holes and the same conductivity or Seebeck coefficient.", "The values without an axis are for grains of all orientations side by side. In so low a symmetry the axes are the conductivity's principal ones, which are found anew at each doping and temperature.", "While one sign of carrier conducts, the coefficient depends on how the relaxation time changes with energy, and not on its length. The second set of values has scattering in proportion to the density of states, which in doped crystals missed measurements by more, nearly always falling short, and sometimes had the wrong sign.", "The highest power factor is sought among the dopings of 10¹⁷ to 10²¹ per cm³ that give the coefficient the carriers' own sign, and leave the Fermi level within 0.5 eV of the gap.", "Doping only moves the Fermi level in the static crystal's bands, which is crude at 10²¹ per cm³. Phonon drag and polarons are left out, and whether the crystal can be so doped or so heated isn't calculated.", "The remaining notes are on the crystal's structure and ground state.", "The gap in r²SCAN+rVV10 is typically 20 to 30% too narrow, by our tests."], "structure": {"cell": {"a": 14.471, "b": 3.525, "c": 9.417, "beta": 109.75}, "sites": [["Pt", "4i", 0.1224, 0, 0.4894], ["Ge", "4i", 0.4201, 0, 0.1913], ["Se", "4i", 0.4051, 0, 0.6986], ["S", "4i", 0.1271, 0, 0.9644], ["S", "4i", 0.3278, 0, 0.3407]], "relaxed_in": "r²SCAN+rVV10", "starting_structure": "a calculated one from the Open Quantum Materials Database"}, "values": {"net_doping_per_cm3": [1e+18, 1e+19, 1e+20, 1e+21], "seebeck_coefficient_microvolt_per_K": {"300 K": [478, 282, 111, 27], "600 K": [568, 371, 184, 60], "900 K": [628, 431, 240, 95]}, "seebeck_coefficient_with_scattering_by_density_of_states_microvolt_per_K": {"300 K": [431, 237, 72, -11], "600 K": [512, 315, 127, -12], "900 K": [562, 364, 171, 8]}, "seebeck_coefficient_by_axis_microvolt_per_K": {"best conducting": {"300 K": [473, 278, 107, 39], "600 K": [560, 363, 176, null], "900 K": [619, 421, 230, 88]}, "second": {"300 K": [482, 287, 118, 20], "600 K": [583, 386, 201, null], "900 K": [651, 453, 263, 115]}, "third": {"300 K": [482, 287, 111, 15], "600 K": [565, 367, 176, 35], "900 K": [616, 418, 224, 65]}}, "conductivity_over_relaxation_time_1e18_per_ohm_m_s": {"300 K": [0.032, 0.32, 3.0, 17], "600 K": [0.028, 0.28, 2.7, 16], "900 K": [0.023, 0.23, 2.2, 14]}, "conductivity_over_relaxation_time_by_axis_1e18_per_ohm_m_s": {"best conducting": {"300 K": [0.047, 0.46, 4.2, 22], "600 K": [0.039, 0.39, 3.6, 19], "900 K": [0.031, 0.31, 2.9, 17]}, "second": {"300 K": [0.026, 0.26, 2.6, 21], "600 K": [0.025, 0.25, 2.4, 19], "900 K": [0.022, 0.22, 2.2, 17]}, "third": {"300 K": [0.023, 0.23, 2.2, 9.9], "600 K": [0.021, 0.21, 1.9, 9.2], "900 K": [0.016, 0.16, 1.5, 7.9]}}, "undoped_seebeck_coefficient_microvolt_per_K": {"900 K": -453}, "undoped_seebeck_coefficient_with_scattering_by_density_of_states_microvolt_per_K": {"900 K": -806}, "undoped_seebeck_coefficient_by_axis_microvolt_per_K": {"best conducting": {"900 K": -556}, "second": {"900 K": -346}, "third": {"900 K": -458}}, "undoped_conductivity_over_relaxation_time_1e18_per_ohm_m_s": {"900 K": 9.4e-05}, "undoped_conductivity_over_relaxation_time_by_axis_1e18_per_ohm_m_s": {"best conducting": {"900 K": 0.00011}, "second": {"900 K": 0.00011}, "third": {"900 K": 6.8e-05}}, "undoped_carriers_of_each_sign_per_cm3": {"900 K": 1200000000000000.0}, "fermi_level_below_the_valence_band_top_eV": {"300 K": [-0.08, -0.02, 0.08, 0.31], "600 K": [-0.22, -0.1, 0.05, 0.29], "900 K": [-0.38, -0.2, -0.01, 0.25]}, "conductivity_mass_in_electron_masses": {"300 K": [0.88, 0.89, 0.93, 1.6], "600 K": [0.99, 1.0, 1.1, 1.8], "900 K": [1.2, 1.2, 1.3, 2.0]}, "seebeck_mass_in_electron_masses": {"300 K": [0.89, 0.88, 0.88, 0.91], "600 K": [0.89, 0.89, 0.9, 1.0], "900 K": [0.95, 0.95, 0.96, 1.1]}, "highest_power_factor_over_relaxation_time_1e10_W_per_m_K2_s": {"300 K": 3.9, "600 K": 9.3, "900 K": 15}, "doping_at_that_power_factor_per_cm3": {"300 K": 7e+19, "600 K": 2e+20, "900 K": 3e+20}, "seebeck_coefficient_at_that_power_factor_microvolt_per_K": {"300 K": 138, "600 K": 154, "900 K": 159}, "gap_of_these_bands_eV": 1.72}, "ground_state": {"method": "r²SCAN+rVV10", "program": "dft", "energy_above_hull_meV_per_atom": 78, "magnetic_order": "none"}, "notes_on_the_results": {"notes": ["The bands are r²SCAN's, corrected by a fit to HSE06's own levels at 39 k-points. Near the edges the fit misses a point that is left out of it by about 3 meV, on average.", "The bands have a gap of 1.72 eV, against a gap of 1.11 eV in r²SCAN with spin–orbit coupling.", "Within 0.3 eV of their top, the valence bands have maxima at the zone-boundary point k = (0, 0, 0.5) (one valley). Here k is in the reciprocal axes of the conventional cell. Valleys with a barrier of under 15 meV between them count as one. Where two bands cross, the interpolation can make the crossing look like a valley.", "The sums count the calculated bands' states within 1.2 eV of the band edges, with BoltzTraP2's limit on the Fermi function's argument (fd._FD_XMAX) set to 60. For the second set, our script finds the mean squared velocity at each energy in bins of 0.005 meV, on up to eight randomly shifted k-meshes.", "BoltzTraP2 interpolated the bands from 2,200 k-points that symmetry leaves distinct, and misses further points near the edges by about 1 meV. The crystal's lattice planes lie up to 8.9 Å apart, so each k-point near a band edge was put on a line of 16 across the zone, at right angles to those planes. As a check, the sums were repeated with lines of half as many, and with a Fourier series that is smoother from one line to the next, each time with other random shifts. That changes the given tables of Seebeck coefficients and conductivities by 3% or less, with a coefficient's size taken as at least 86 μV/K and at most 500. Any that it changes by over 5%, or doesn't give, is null, as is an axis's coefficient wherever its conductivity is. So is any mass or power factor that rests on one, or itself changes by over 10%, or whose best doping isn't settled.", "The undoped values hang on the gap, and the coefficient above all on the assumption that electrons and holes have the same relaxation time. At 900 K they hold only for a perfect crystal, since a real one's defects can outnumber so few carriers. At 300 and 600 K so few carriers cross the gap that they aren't given."]}, "run_times": {"this_property": ["r²SCAN single point, 2 runs (10 atoms): 10 s (60 k-points) and 18 s (180 k-points) on 4 vCPUs (AMD EPYC).", "r²SCAN single point with band energies (10 atoms, 60 k-points, bands at 87 k-points): 8 s on 16 vCPUs (AMD EPYC).", "r²SCAN single point with band energies (10 atoms, 60 k-points, bands at 5 k-points): 10 s on 4 vCPUs (AMD EPYC).", "r²SCAN+SOC single point with band energies, 6 runs (10 atoms, 60 k-points): from 6 s (bands at 22 k-points) to 51 s (bands at 110 k-points) on 16 vCPUs, summing to 2.7 min.", "Gaussian-process model of a hybrid's correction to the bands, 3 runs: 1 s each on 4 vCPUs (Intel Xeon), summing to 3 s.", "HSE06+SOC single point with band energies, 2 runs (10 atoms, 20 k-points, light settings): 79 s (bands at 18 k-points) and 2.1 min (bands at 12 k-points) on 16 vCPUs.", "r²SCAN+SOC single point with band energies, 17 runs (10 atoms, 60 k-points): from 39 s to 2.7 min (both of those: bands at 117 k-points) on 16 vCPUs (Intel Xeon), summing to 27 min.", "BoltzTraP2, band interpolation and Boltzmann transport, 3 runs (10 atoms, 9 bands): from 15 s (1,112 irreducible k-points) to 30 s (2,200 irreducible k-points) on 4 vCPUs (Intel Xeon), summing to 71 s.", "BoltzTraP2, band interpolation and search for valleys (10 atoms, 9 bands, 216 irreducible k-points): 3 s on 4 vCPUs (Intel Xeon).", "Together these used 8.9 vCPU-hours."]}}